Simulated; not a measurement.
{"series": "Binding of NH₂OH, to give Au(I) with n × hydroxylamine, at a net charge of +1", "what_changes": "the number of ligands, n", "about": "These values are gathered from the members' own records, and the series may have further members that aren't given here. A pair of members is compared in the methods that have both. The methods disagree on it if two put it in opposite orders, each by more than any stated margin, and it's otherwise too close to tell if one is within that margin. Signs are counted likewise. A percentage is null where the mean size is within the margin. Agreement between methods doesn't show that they're right.", "quantities": [{"quantity": "log₁₀ K of binding, with 12 outer waters", "methods_and_checks": ["Single points in def2-TZVPD and SMD water, with any CCSD(T) in a local approximation (DLPNO) and near its basis limit, on B3LYP-D4's structures and vibrations of the lowest forms that a learned potential proposed, at 25 °C. Any CCSD(T) has ωB97M-V's outer waters. All methods share their arrangements, which scatter by about 6 kJ/mol a solute, so small differences between members may be chance. Against 553 binding constants that were measured, or follow from measured constants, ωB97M-V's values with 12 outer waters were 2.5 powers of ten off on average (50% of their mean size), with a mean error of +1.8. The other methods' average misses were: PBE0-D3(BJ) 3.3, r²SCAN-D4 2.9, CCSD(T) 2.5 (on 131). Between like-charged cases that differ only in the ion or the ligand, the 2741 changes were off by 67% of their measured mean size, and 92% of the 1754 of a power of ten or more had the right sign. Within one oxidation state, the 2708 changes were off by 67% of their measured mean size, and 92% of the 1736 of a power of ten or more had the right sign. The check of ωB97M-V, whose marks were 2 powers of ten, 50% and 85%, was missed."], "members": [{"member": "n = 1", "note": "[Au(H₂O)₂]⁺ + NH₂OH ⇌ [Au(NH₂OH)(H₂O)]⁺ + H₂O.", "ωB97M-V": 9.3, "PBE0-D3(BJ)": 9.1, "r²SCAN-D4": 9.6, "CCSD(T)": 10.7}, {"member": "n = 2", "note": "[Au(NH₂OH)(H₂O)]⁺ + NH₂OH ⇌ [Au(NH₂OH)₂]⁺ + H₂O.", "ωB97M-V": 7.0, "PBE0-D3(BJ)": 8.4, "r²SCAN-D4": 7.7, "CCSD(T)": 8.3}], "agreement": {"margin": 0.5, "all methods": {"on_each_member's_sign": {"agree": 2, "disagree": 0}, "on_each_pair's_order": {"agree": 1, "disagree": 0}}, "PBE0-D3(BJ) against ωB97M-V": {"on_each_member's_sign": {"agree": 2, "disagree": 0}, "on_each_pair's_order": {"agree": 1, "disagree": 0}, "mean_difference": 0.6, "mean_absolute_difference_as_percent_of_the_mean_size": 9.8, "mean_absolute_difference_in_changes_between_members_as_percent_of_their_mean_size": 69.6}, "r²SCAN-D4 against ωB97M-V": {"on_each_member's_sign": {"agree": 2, "disagree": 0}, "on_each_pair's_order": {"agree": 1, "disagree": 0}, "mean_difference": 0.5, "mean_absolute_difference_as_percent_of_the_mean_size": 6.1, "mean_absolute_difference_in_changes_between_members_as_percent_of_their_mean_size": 17.4}, "CCSD(T) against ωB97M-V": {"on_each_member's_sign": {"agree": 2, "disagree": 0}, "on_each_pair's_order": {"agree": 1, "disagree": 0}, "mean_difference": 1.35, "mean_absolute_difference_as_percent_of_the_mean_size": 16.6, "mean_absolute_difference_in_changes_between_members_as_percent_of_their_mean_size": 4.3}}}, {"quantity": "log₁₀ K of binding, with no outer waters", "methods_and_checks": ["Single points in def2-TZVPD and SMD water, with any CCSD(T) in a local approximation (DLPNO) and near its basis limit, on B3LYP-D4's structures and vibrations of the lowest forms that a learned potential proposed, at 25 °C. Each species' form was chosen by ωB97M-V, allowing for outer waters, and so needn't be its lowest without them, or in another method. Against 553 binding constants that were measured, or follow from measured constants, ωB97M-V's values with no outer waters were 9.3 powers of ten off on average (185% of their mean size), with a mean error of +9.3. The other methods' average misses were: PBE0-D3(BJ) 10.0, r²SCAN-D4 10.1, LC-ωPBE-D3(BJ) 10.4, CCSD(T) 9.1 (on 188). Between like-charged cases that differ only in the ion or the ligand, the 2741 changes were off by 121% of their measured mean size, and 93% of the 1754 of a power of ten or more had the right sign. Within one oxidation state, the 2708 changes were off by 120% of their measured mean size, and 93% of the 1736 of a power of ten or more had the right sign. The check of ωB97M-V, whose marks were 2 powers of ten, 50% and 85%, was missed."], "members": [{"member": "n = 1", "note": "[Au(H₂O)₂]⁺ + NH₂OH ⇌ [Au(NH₂OH)(H₂O)]⁺ + H₂O.", "ωB97M-V": 10.1, "PBE0-D3(BJ)": 11.8, "r²SCAN-D4": 12.0, "LC-ωPBE-D3(BJ)": 11.0, "CCSD(T)": 11.6}, {"member": "n = 2", "note": "[Au(NH₂OH)(H₂O)]⁺ + NH₂OH ⇌ [Au(NH₂OH)₂]⁺ + H₂O.", "ωB97M-V": 8.7, "PBE0-D3(BJ)": 10.2, "r²SCAN-D4": 10.2, "LC-ωPBE-D3(BJ)": 9.6, "CCSD(T)": 10.0}], "agreement": {"margin": 0.5, "all methods": {"on_each_member's_sign": {"agree": 2, "disagree": 0}, "on_each_pair's_order": {"agree": 1, "disagree": 0}}, "PBE0-D3(BJ) against ωB97M-V": {"on_each_member's_sign": {"agree": 2, "disagree": 0}, "on_each_pair's_order": {"agree": 1, "disagree": 0}, "mean_difference": 1.6, "mean_absolute_difference_as_percent_of_the_mean_size": 17.0, "mean_absolute_difference_in_changes_between_members_as_percent_of_their_mean_size": 14.3}, "r²SCAN-D4 against ωB97M-V": {"on_each_member's_sign": {"agree": 2, "disagree": 0}, "on_each_pair's_order": {"agree": 1, "disagree": 0}, "mean_difference": 1.7, "mean_absolute_difference_as_percent_of_the_mean_size": 18.1, "mean_absolute_difference_in_changes_between_members_as_percent_of_their_mean_size": 28.6}, "LC-ωPBE-D3(BJ) against ωB97M-V": {"on_each_member's_sign": {"agree": 2, "disagree": 0}, "on_each_pair's_order": {"agree": 1, "disagree": 0}, "mean_difference": 0.9, "mean_absolute_difference_as_percent_of_the_mean_size": 9.6, "mean_absolute_difference_in_changes_between_members_as_percent_of_their_mean_size": 0.0}, "CCSD(T) against ωB97M-V": {"on_each_member's_sign": {"agree": 2, "disagree": 0}, "on_each_pair's_order": {"agree": 1, "disagree": 0}, "mean_difference": 1.4, "mean_absolute_difference_as_percent_of_the_mean_size": 14.9, "mean_absolute_difference_in_changes_between_members_as_percent_of_their_mean_size": 14.3}}}, {"quantity": "the product's shortest bond from the centre to that ligand, in Å", "methods_and_checks": ["B3LYP-D4 in C-PCM water, with no outer waters. Each species' form was chosen by ωB97M-V, allowing for outer waters, and so needn't be its lowest without them, or in another method."], "members": [{"member": "n = 1", "note": "In [Au(NH₂OH)(H₂O)]⁺.", "B3LYP-D4": 2.043}, {"member": "n = 2", "note": "In [Au(NH₂OH)₂]⁺.", "B3LYP-D4": 2.066}]}]}